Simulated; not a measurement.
{"formula": "Ti3Ir", "space_group": "Pm-3n", "property": "relaxed structure and formation energy", "method": {"name": "r²SCAN", "program": "dft", "known_error": "On alloys and other crystals with few anions or none in our tests, it missed measured formation enthalpies by 0.05 eV per atom and volumes by 1.5% on average."}, "notes": ["A learned potential took the relaxation's first steps, and DFT finished it. No distortion of lower symmetry was looked for, except any that an order of spins or orbitals brings, so the crystal may be unstable against one.", "The values with spin–orbit coupling rest on a further run, with no atom moved and the spins started along c. All the others leave it out.", "The hull is built from a list of measured and predicted phases of these elements, in the same method. Most of those were relaxed by a learned potential and then loosely by DFT, which in a few left the potential's cell as it was.", "In our tests the cohesive energies of 22 transition metals missed by 0.4 eV per atom on average, and a compound carries its elements' errors in proportion.", "The states at the Fermi level are averaged over about 0.1 eV.", "The formation energy is relative to ω-Ti (lower in r²SCAN than its usual form) and fcc Ir."], "caution": "Some of these results are doubtful; see the notes after them.", "structure": {"cell": {"a": 5.004}, "sites": [["Ti", "6c", 0.25, 0, 0.5], ["Ir", "2a", 0, 0, 0]], "relaxed_in": "r²SCAN", "before_relaxation": {"source": "a measured one from the Crystallography Open Database", "space_group": "Pm-3n", "cell": {"a": 5.009}, "sites": [["Ti", "6c", 0.25, 0, 0.5], ["Ir", "2a", 0, 0, 0]]}}, "values": {"formation_energy_eV_per_atom": -0.614, "energy_above_hull_meV_per_atom": 0, "cohesive_energy_eV_per_atom": 5.91, "band_gap_eV": 0.0, "states_at_fermi_level_per_eV_per_atom": 0.94, "unenhanced_sommerfeld_coefficient_mJ_per_K2_per_mol_of_atoms": 2.22, "density_g_per_cm3": 8.9, "volume_Å3_per_atom": 15.66, "magnetic_order": "ferrimagnetic", "kind_of_order_is_decided_in_this_method": false, "net_moment_μB_per_formula_unit": 0.35, "formation_energy_with_spin_orbit_eV_per_atom": -0.622, "band_gap_with_spin_orbit_eV": 0.0, "states_at_fermi_level_with_spin_orbit_per_eV_per_atom": 0.95, "dimensions_of_bonding": 3, "is_polar": false, "nearest_neighbours_Å": {"Ti–Ti": 2.5, "Ti–Ir": 2.8}, "neighbours": {"Ti": "10 Ti (2 at 2.50 and 8 at 3.06 Å) and 4 Ir at 2.80 Å", "Ir": "12 Ti at 2.80 Å [icosahedron]"}, "lowest_mixture_of_other_formulas": [{"formula": "Ti2Ir", "space_group": "I4/mmm", "share_of_atoms": 0.75, "formation_energy_eV_per_atom": -0.781, "structure_is_by_analogy": true}, {"formula": "Ti", "share_of_atoms": 0.25}], "energy_above_that_mixture_meV_per_atom": -29}, "measured": ["Measured at an unlisted temperature: a = 5.009 Å (Eremenko et al., Soviet Powder Metallurgy and Metal Ceramics 5, 487, 1966; COD 1537950). The relaxed volume is 0.3% smaller.", "The measured Debye temperature is 239 K, from the heat capacity, on a polycrystal (Mandal et al., arXiv:2011.02350, 2020).", "The measured electron–phonon coupling is 0.65, by McMillan's formula from the critical temperature, on a polycrystal (Mandal et al., arXiv:2011.02350, 2020).", "The measured superconducting critical temperature is 4.3 K, by magnetisation, on a polycrystal (Mandal et al., arXiv:2011.02350, 2020).", "The measured Sommerfeld coefficient is 22.5 mJ/K² per mole of formula units, from the heat capacity, on a polycrystal (Mandal et al., arXiv:2011.02350, 2020).", "Measured: Sommerfeld coefficient 5.62 mJ/(K² mol of atoms) (from the heat capacity, on a polycrystal).", "Measured: band gap 0 eV (A15, a metal, no gap).", "Measured: volume 15.71 Å³/atom (diffraction).", "Measured: volume 15.64 Å³/atom (diffraction)."], "notes_on_the_results": {"notes": ["Learned potentials relaxed some other structures of this formula and put them higher, and DFT didn't calculate them. The nearest is in space group I-42m, and is estimated to lie about 85 meV per atom higher.", "The relaxed crystal is itself among the listed phases, one from the Materials Project, and the Materials Project or the COD lists a sample in its space group.", "The magnetic order is undecided, since the lowest states are too close to rank with confidence. DFT often gives a metal weak moments that the real one lacks, so this one's may not be real."]}, "run_times": {"relaxation_and_ground_state": ["r²SCAN single point, 11 runs (8 atoms): from 6 s (500 k-points, light settings) to 85 s (686 k-points, spin-polarised) on 4 vCPUs, summing to 7.7 min.", "r²SCAN single point, 4 runs (16 atoms, spin-polarised, light settings): from 16 s (6×6×6 k-mesh) to 35 s (250 k-points) on 16 vCPUs (AMD EPYC), summing to 92 s.", "r²SCAN relaxation (8 atoms, 500 k-points, spin-polarised, 4 steps): 24 s on 16 vCPUs (Intel Xeon).", "r²SCAN single point with band energies (8 atoms, 686 k-points, bands at 230 k-points, spin-polarised): 25 s on 16 vCPUs (Intel Xeon).", "r²SCAN single point with density of states (8 atoms, 128 k-points, 1,024-point k-mesh for the density of states, spin-polarised): 20 s on 4 vCPUs (Intel Xeon).", "r²SCAN+SOC single point with density of states (8 atoms, 128 k-points, 1,024-point k-mesh for the density of states): 50 s on 16 vCPUs (Intel Xeon).", "Together these used 83 vCPU-minutes."]}}